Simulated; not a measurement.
{"formula": "NaCuPtO4", "space_group": "Imma", "property": "effective masses", "method": {"name": "r²SCAN without spin–orbit coupling or phonons, as the bare bands' conductivity masses, averaged over each edge's carriers at 300 K", "program": "The DFT code and BoltzTraP2 26.3.1"}, "notes": ["A carrier's mass is the harmonic mean over directions.", "The distance to the next band is the least at one k-point, among the states within 0.1 eV of the edge.", "The moments are held in their order, which a real crystal may have lost at 300 K. Another order, even of nearly the same energy, can halve or double a heavy mass.", "The remaining notes are on the crystal's structure and ground state.", "r²SCAN can choose the wrong magnetic order, or give one to a crystal that really has none."], "caution": "Some of these results are doubtful; see the notes after them.", "values": {"electron_mass_mₑ": 7.8, "electron_masses_by_direction_mₑ": {"along a": 3.1, "along b": 28, "along c": 46}, "electron_density_of_states_mass_mₑ": 6.5, "effective_density_of_conduction_states_at_300_K_per_cm3": 4.2e+20, "distance_to_the_next_conduction_band_of_its_spin_eV": 0.07, "hole_mass_mₑ": 1.8, "hole_masses_by_direction_mₑ": {"along a": 0.81, "along c": 4.6, "along b": 4.8}, "hole_density_of_states_mass_mₑ": 2.2, "effective_density_of_valence_states_at_300_K_per_cm3": 8.2e+19, "distance_to_the_next_valence_band_of_its_spin_eV": 0.11}, "structure": {"cell": {"a": 6.02, "b": 6.259, "c": 8.727}, "sites": [["Na", "4e", 0, 0.25, 0.634], ["Cu", "4c", 0.25, 0.25, 0.25], ["Pt", "4a", 0, 0, 0], ["O", "8h", 0, 0.0402, 0.2297], ["O", "8i", 0.2121, 0.25, 1.0196]], "relaxed_in": "r²SCAN", "starting_structure": "a calculated one from the Alexandria database"}, "ground_state": {"method": "r²SCAN", "program": "dft", "energy_above_hull_meV_per_atom": 0, "magnetic_order": "antiferromagnetic"}, "notes_on_the_results": {"notes": ["The gap of these bands, 0.52 eV, is well under HSE06's, 2.02, but HSE06 can overstate the gaps of such compounds, so either may be the nearer.", "The magnetic cell is twice as large as the crystal's primitive cell. That folds the bands, so the next band can be the same one, brought from another wavevector.", "The remaining notes are on the crystal's structure and ground state.", "Against the structure on which the magnetic orders were first compared, the lowest one's relaxation strains the crystal by up to 3.1% and shifts atoms by up to 0.19 Å.", "Without a U, the gap in r²SCAN of a compound with moments on an open d shell can be several times too narrow."], "on_the_method": {"known_error": "We have no test on magnets or on bands as narrow as its electrons', whose masses depend strongly on the functional, and whose real carriers often hop as small polarons."}}, "run_times": {"this_property": ["r²SCAN single point with band energies, 5 runs (28 atoms, 288 k-points, spin-polarised): from 43 s (bands at 42 k-points) to 1.8 min (bands at 320 k-points) on 16 vCPUs (AMD EPYC), summing to 6.2 min.", "BoltzTraP2, band interpolation and Boltzmann transport (28 atoms, 14 bands, 449 irreducible k-points): 6 s on 4 vCPUs (AMD EPYC).", "Together these used 1.7 vCPU-hours."]}}